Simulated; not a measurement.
{"formula": "MgBe2P2", "space_group": "P-3m1", "property": "Seebeck coefficient against doping and temperature", "of": {"carriers": "electrons"}, "method": {"name": "Boltzmann equation at a constant relaxation time, on HSE06's bands with spin–orbit coupling, as our own script fitted them to its levels and r²SCAN's", "program": "The DFT code and BoltzTraP2 26.3.1", "known_error": "In our only tests with gaps over 1 eV in r²SCAN, on three oxides and TiCoSb, whose gaps reach 2.2 eV, it fell short of all 14 measured coefficients, typically by a third."}, "notes": ["Each mass is that of one parabolic band with as many electrons and the same conductivity or Seebeck coefficient.", "The values without an axis are for grains of all orientations side by side.", "While one sign of carrier conducts, the coefficient depends on how the relaxation time changes with energy, and not on its length. The second set of values has scattering in proportion to the density of states, which in doped crystals missed measurements by more, nearly always falling short, and sometimes had the wrong sign.", "Doping only moves the Fermi level in the static crystal's bands, which is crude at 10²¹ per cm³. Phonon drag and polarons are left out, and whether the crystal can be so doped or so heated isn't calculated."], "caution": "Some of these results are doubtful; see the notes after them.", "structure": {"cell": {"a": 3.645, "c": 6.203}, "sites": [["Mg", "1a", 0, 0, 0], ["Be", "2d", "1/3", "2/3", 0.3738], ["P", "2d", "1/3", "2/3", 0.7329]], "relaxed_in": "r²SCAN", "starting_structure": "a calculated one from the Materials Project"}, "values": {"net_doping_per_cm3": [1e+18, 1e+19, 1e+20, 1e+21], "seebeck_coefficient_microvolt_per_K": {"300 K": [-404, -213, -69, null], "600 K": [-494, -298, -124, null], "900 K": [-547, -351, -167, null]}, "seebeck_coefficient_with_scattering_by_density_of_states_microvolt_per_K": {"300 K": [-359, -172, -46, null], "600 K": [-448, -254, -90, null], "900 K": [-499, -304, -125, null]}, "seebeck_coefficient_by_axis_microvolt_per_K": {"a": {"300 K": [-404, -213, -68, null], "600 K": [-494, -298, -124, null], "900 K": [-547, -351, -167, null]}, "c": {"300 K": [-403, -213, -69, null], "600 K": [-494, -298, -124, null], "900 K": [-547, -350, -166, null]}}, "conductivity_over_relaxation_time_1e18_per_ohm_m_s": {"300 K": [0.091, 0.9, 8.8, null], "600 K": [0.089, 0.89, 8.7, null], "900 K": [0.088, 0.87, 8.6, null]}, "conductivity_over_relaxation_time_by_axis_1e18_per_ohm_m_s": {"a": {"300 K": [0.077, 0.77, 7.5, null], "600 K": [0.076, 0.76, 7.5, null], "900 K": [0.075, 0.75, 7.3, null]}, "c": {"300 K": [0.12, 1.2, 11, null], "600 K": [0.12, 1.1, 11, null], "900 K": [0.11, 1.1, 11, null]}}, "undoped_seebeck_coefficient_microvolt_per_K": {"600 K": -393, "900 K": -257}, "undoped_seebeck_coefficient_with_scattering_by_density_of_states_microvolt_per_K": {"600 K": -800, "900 K": -572}, "undoped_seebeck_coefficient_by_axis_microvolt_per_K": {"a": {"600 K": -162, "900 K": -85}, "c": {"600 K": -836, "900 K": -592}}, "undoped_conductivity_over_relaxation_time_1e18_per_ohm_m_s": {"600 K": 2.4e-05, "900 K": 0.0028}, "undoped_conductivity_over_relaxation_time_by_axis_1e18_per_ohm_m_s": {"a": {"600 K": 2.4e-05, "900 K": 0.0027}, "c": {"600 K": 2.5e-05, "900 K": 0.0028}}, "undoped_carriers_of_each_sign_per_cm3": {"600 K": 180000000000000.0, "900 K": 2.1e+16}, "fermi_level_above_the_conduction_band_bottom_eV": {"300 K": [-0.05, 0.01, 0.15, null], "600 K": [-0.17, -0.04, 0.14, null], "900 K": [-0.3, -0.11, 0.11, null]}, "conductivity_mass_in_electron_masses": {"300 K": [0.31, 0.31, 0.32, null], "600 K": [0.32, 0.32, 0.32, null], "900 K": [0.32, 0.32, 0.33, null]}, "seebeck_mass_in_electron_masses": {"300 K": [0.5, 0.5, 0.51, null], "600 K": [0.5, 0.5, 0.51, null], "900 K": [0.51, 0.51, 0.51, null]}, "highest_power_factor_over_relaxation_time_1e10_W_per_m_K2_s": {"300 K": 4.8, "600 K": 13, "900 K": 27}, "doping_at_that_power_factor_per_cm3": {"300 K": 3e+19, "600 K": 9e+19, "900 K": 6e+20}, "seebeck_coefficient_at_that_power_factor_microvolt_per_K": {"300 K": -133, "600 K": -134, "900 K": -73}, "with_a_coefficient_of_at_least_100_microvolt_per_K": {"highest_power_factor_over_relaxation_time_1e10_W_per_m_K2_s": {"900 K": 25}, "doping_at_that_power_factor_per_cm3": {"900 K": 2e+20}, "seebeck_coefficient_at_that_power_factor_microvolt_per_K": {"900 K": -126}}, "gap_of_these_bands_eV": 1.26}, "ground_state": {"method": "r²SCAN", "program": "dft", "energy_above_hull_meV_per_atom": 0, "magnetic_order": "none"}, "notes_on_the_results": {"notes": ["The bands are r²SCAN's, corrected by a fit to HSE06's own levels at 72 k-points. Near the edges the fit misses a point that is left out of it by about 1 meV, on average.", "The bands have a gap of 1.26 eV, against a gap of 1.06 eV in r²SCAN with spin–orbit coupling.", "Within 0.3 eV of their bottom, the conduction bands have minima at K (2 valleys). Valleys with a barrier of under 15 meV between them count as one. Where two bands cross, the interpolation can make the crossing look like a valley.", "The sums count the calculated bands' states within 1.2 eV of the band edges, with BoltzTraP2's limit on the Fermi function's argument (fd._FD_XMAX) set to 60. For the second set, our script finds the mean squared velocity at each energy in bins of 0.005 meV, on up to eight randomly shifted k-meshes.", "BoltzTraP2 interpolated the bands from 208 k-points that symmetry leaves distinct, and misses further points near the edges by about 1 meV. As a check, the sums were repeated with those further points in the interpolation, with other random shifts. That changes the given tables of Seebeck coefficients and conductivities by 2% or less, with a coefficient's size taken as at least 86 μV/K and at most 500.", "The undoped values hang on the gap, and the coefficient above all on the assumption that electrons and holes have the same relaxation time. At 600 and 900 K they hold only for a perfect crystal, since a real one's defects can outnumber so few carriers. At 300 K so few carriers cross the gap that they aren't given.", "A null Seebeck coefficient at one doping is where the Fermi level would lie over 0.5 eV beyond the gap, which wasn't calculated.", "The highest power factor is sought among the dopings of 10¹⁷ to 10²¹ per cm³ that give the coefficient the carriers' own sign, and leave the Fermi level within 0.5 eV of the gap. At 900 K it is still rising at one of those limits. At 900 K its coefficient is under 100 μV/K in size, so the carriers' own conduction of heat would leave a poor thermoelectric.", "The remaining notes are on the crystal's structure and ground state.", "At its size, the gap in r²SCAN is typically 20 to 40% too narrow, by our tests, and can be under half the real one."]}, "run_times": {"this_property": ["r²SCAN+SOC single point with band energies, 4 runs (5 atoms, 196 k-points): from 9 s (bands at 10 k-points) to 16 s (bands at 72 k-points) on 4 vCPUs (Intel Xeon), summing to 50 s.", "r²SCAN+SOC single point with band energies (5 atoms, 196 k-points, bands at 138 k-points): 14 s on 16 vCPUs (Intel Xeon).", "Gaussian-process model of a hybrid's correction to the bands, 3 runs: 1 to 2 s each on 4 vCPUs (AMD EPYC), summing to 5 s.", "HSE06+SOC single point with band energies, 2 runs (5 atoms, 144 k-points, light settings): 46 s (bands at 20 k-points) and 59 s (bands at 28 k-points) on 16 vCPUs (Intel Xeon).", "BoltzTraP2, band interpolation and Boltzmann transport, 2 runs (5 atoms, 5 bands): 12 s (208 irreducible k-points) and 12 s (248 irreducible k-points) on 4 vCPUs (AMD EPYC).", "BoltzTraP2, band interpolation and search for valleys (5 atoms, 5 bands, 208 irreducible k-points): 4 s on 4 vCPUs (AMD EPYC).", "Together these used 37 vCPU-minutes."]}}